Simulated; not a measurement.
{"formula": "Zr6CN2", "space_group": "P-31m", "property": "electric field gradients and quadrupole couplings", "method": {"name": "r²SCAN", "program": "dft", "known_error": "In our tests on 74 crystals, none a known magnet or with a U, 83 quadrupole couplings lay typically 10% from the measured ones, but small ones can be far off, and in four salts with nearly degenerate d orbitals Fe's Mössbauer splittings were mostly 1.6 to 3 times too large."}, "notes": ["The gradients are for atoms at rest. Vzz is the tensor's principal value of largest size. A coupling is the size of eQVzz/h, for the isotope's tabulated quadrupole moment Q (Stone, IAEA, INDC(NDS)-0833, 2021).", "The gradients are those of the magnetic state, whose order, uneven filling of the orbitals or slight distortion can give a site a gradient or an asymmetry that the structure's symmetry forbids. Where it makes a site's atoms differ, the largest is given. An NQR line leaves out the hyperfine field of that order, which would split it."], "caution": "Some of these results are doubtful; see the notes after them.", "values": {"sites": {"Zr": {"Vzz_1e21_V_per_m2": -2.6, "asymmetry": 0.1, "isotope": "91Zr", "quadrupole_coupling_size_MHz": 11.1, "highest_NQR_line_MHz": 3.31}, "C": {"Vzz_1e21_V_per_m2": 0.04}, "N": {"Vzz_1e21_V_per_m2": -0.14, "asymmetry": 0.0, "Vzz_axis": "along c", "isotope": "14N", "quadrupole_coupling_size_MHz": 0.067, "highest_NQR_line_MHz": 0.051}}}, "structure": {"cell": {"a": 5.704, "c": 5.323}, "sites": [["Zr", "6k", 0.3351, 0, 0.2391], ["C", "1a", 0, 0, 0], ["N", "2c", "1/3", "2/3", 0]], "relaxed_in": "r²SCAN", "starting_structure": "a calculated one from the Alexandria database"}, "ground_state": {"method": "r²SCAN", "program": "dft", "energy_above_hull_meV_per_atom": 41, "magnetic_order": "ferromagnetic", "kind_of_order_is_decided_in_this_method": false}, "notes_on_the_results": {"notes": ["By Löwdin's projections, N's p orbital along the axis of Vzz holds 1.40 electrons, and the two across it 1.40 each on average. These counts move charge from anions to cations, so they compare only between sites with like neighbours, and to about 0.03 electron. In our tests an imbalance of under 0.2 electron followed the gradient poorly.", "At Zr and C, a coarser mesh of k-points may change the gradient by up to a quarter, or by 0.04 × 10²¹ V/m² where it is small.", "At C the asymmetry comes out as 0.00. Only Vzz is given as a value, and it shows only that the gradient is near zero, since in a metal so small a one may be mostly the k-mesh's noise.", "The remaining notes are on the crystal's structure and ground state.", "The magnetic order is undecided, since a rougher run with opposed spins, which are slight within the atomic spheres, ended near or below parallel spins and wasn't followed up. DFT often gives a metal weak moments that the real one lacks, so this one's may not be real."]}, "run_times": {"this_property": ["r²SCAN single point with electric field gradients, 2 runs (9 atoms, spin-polarised): 28 s (1,452 k-points) and 65 s (3,600 k-points) on 16 vCPUs (AMD EPYC).", "r²SCAN single point (9 atoms, 768 k-points, spin-polarised): 16 s on 16 vCPUs (AMD EPYC).", "Together these used 29 vCPU-minutes."]}}